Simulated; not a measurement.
{"formula": "RbHSeO4", "space_group": "P1", "property": "relaxed structure and formation energy", "method": {"name": "r²SCAN", "program": "dft", "known_error": "On oxides and halides in our tests, it missed measured formation enthalpies by 0.07 eV per atom and volumes by 1% on average. Its competing phases and elements may have used one too. Put on one zero, their energies agreed within 0.13 meV per atom in nine of ten, but about one magnetic run in fifty ended in another state."}, "notes": ["A learned potential took the relaxation's first steps, and DFT finished it. No distortion of lower symmetry was looked for, except any that an order of spins or orbitals brings, so the crystal may be unstable against one.", "The hull is built from a list of measured and predicted phases of these elements, in the same method. Most of those were relaxed by a learned potential and then loosely by DFT, which in a few left the potential's cell as it was.", "A label such as Rb1 counts that element's sites, in the structure's order.", "The formation energy is relative to bcc Rb, H₂ molecules, trigonal Se and O₂ molecules.", "The gap in r²SCAN is typically 20 to 30% too narrow, by our tests."], "structure": {"cell": {"a": 4.617, "b": 7.559, "c": 10.604, "alpha": 69.17, "beta": 78, "gamma": 89.4}, "sites": [["Rb", "1a", 0, 0, 0], ["Rb", "1a", 0.1477, 0.3322, 0.3402], ["Rb", "1a", 0.5763, 0.761, 0.6707], ["H", "1a", 0.1231, 0.3748, 0.6787], ["H", "1a", 0.4371, 0.3845, 0.9862], ["H", "1a", 0.7098, 0.7003, 0.356], ["Se", "1a", 0.2726, 0.8432, 0.3348], ["Se", "1a", 0.5848, 0.2514, 0.6674], ["Se", "1a", 0.8719, 0.507, 0.0056], ["O", "1a", 0.038, 0.6936, 0.8786], ["O", "1a", 0.0446, 0.7368, 0.2797], ["O", "1a", 0.1022, 0.3446, 0.0611], ["O", "1a", 0.1042, 0.9061, 0.461], ["O", "1a", 0.288, 0.3599, 0.7325], ["O", "1a", 0.4807, 0.0121, 0.2083], ["O", "1a", 0.4957, 0.6669, 0.4095], ["O", "1a", 0.5061, 0.1931, 0.5445], ["O", "1a", 0.6279, 0.069, 0.7991], ["O", "1a", 0.6509, 0.4052, 0.9317], ["O", "1a", 0.6622, 0.5526, 0.1316], ["O", "1a", 0.8641, 0.4133, 0.6079]], "relaxed_in": "r²SCAN", "before_relaxation": {"source": "a measured one from the Crystallography Open Database", "space_group": "P1", "cell": {"a": 4.622, "b": 7.575, "c": 10.622, "alpha": 69.15, "beta": 77.87, "gamma": 89.37}, "sites": [["Rb", "1a", 0, 0, 0], ["Rb", "1a", 0.1593, 0.3334, 0.3385], ["Rb", "1a", 0.5832, 0.765, 0.6696], ["H", "1a", 0.1287, 0.3779, 0.6764], ["H", "1a", 0.4442, 0.3867, 0.9858], ["H", "1a", 0.7169, 0.7027, 0.3538], ["Se", "1a", 0.2788, 0.8439, 0.3343], ["Se", "1a", 0.5906, 0.2546, 0.6666], ["Se", "1a", 0.88, 0.5083, 0.004], ["O", "1a", 0.0426, 0.6933, 0.8772], ["O", "1a", 0.0516, 0.7379, 0.2808], ["O", "1a", 0.1086, 0.3475, 0.0582], ["O", "1a", 0.1119, 0.9056, 0.4602], ["O", "1a", 0.2968, 0.3633, 0.7286], ["O", "1a", 0.4816, 0.0132, 0.2086], ["O", "1a", 0.5007, 0.6702, 0.4056], ["O", "1a", 0.5183, 0.1971, 0.5436], ["O", "1a", 0.6304, 0.0732, 0.7974], ["O", "1a", 0.6602, 0.4067, 0.9332], ["O", "1a", 0.6751, 0.5543, 0.1292], ["O", "1a", 0.8689, 0.414, 0.6088]]}}, "values": {"formation_energy_eV_per_atom": -1.193, "energy_above_hull_meV_per_atom": 0, "cohesive_energy_eV_per_atom": 3.62, "band_gap_eV": 4.66, "gap_is_direct": true, "least_direct_gap_eV": 4.66, "density_g_per_cm3": 3.39, "volume_Å3_per_atom": 16.07, "magnetic_order": "none", "dimensions_of_bonding": 3, "is_polar": true, "nearest_neighbours_Å": {"H–O": 1.02, "Se–O": 1.62, "Rb–O": 2.86}, "neighbours": {"Rb1, Rb2 and Rb3": "10 O at 2.86 to 3.47 Å [more O from 4.03 Å]", "H1, H2 and H3": "1 O at 1.02 to 1.03 Å, facing 1 O at 1.51 to 1.57 Å (O–H···O 173 to 176°)", "Se1, Se2 and Se3": "4 O at 1.62 to 1.74 Å [SeO₄ tetrahedron, angles 104 to 114°]", "O1, O4, O8 and O9": "1 Se at 1.62 Å and 3 Rb at 2.86 to 3.34 Å", "O2, O3 and O12": "1 H at 1.51 to 1.57 Å (bonded to another atom), 1 Se at 1.64 Å and 2 Rb at 2.95 to 3.15 Å", "O5, O7 and O10": "1 H at 1.02 to 1.03 Å, 1 Se at 1.74 Å and 2 Rb at 3.12 to 3.38 Å", "O6 and O11": "1 Se at 1.62 Å and 3 Rb (1 at 2.93 and 2 at 3.41 to 3.47 Å)"}, "shortest_distances_of_other_pairs_Å": {"Rb–Se": 3.7}, "lowest_mixture_of_other_formulas": [{"formula": "Rb2Se2O7", "space_group": "C2/c", "share_of_atoms": 0.662, "formation_energy_eV_per_atom": -1.21, "structure_is_from": "the Materials Project"}, {"formula": "(H3O)(H5O2)(SeO4)·5H2O", "space_group": "Cc", "share_of_atoms": 0.233, "formation_energy_eV_per_atom": -0.987, "structure_is_by_analogy": true}, {"formula": "Rb3HSe2O8", "space_group": "C2/c", "share_of_atoms": 0.105, "formation_energy_eV_per_atom": -1.376, "structure_is_from": "the Materials Project"}], "energy_above_that_mixture_meV_per_atom": -17}, "measured": ["Measured at an unlisted temperature: a = 4.622 Å, b = 7.575 Å, c = 10.622 Å, α = 69.15°, β = 77.87° and γ = 89.37° (Kristallografiya 34, 853, 1989; COD 1541192). The relaxed volume is 0.4% smaller. In the measured cell, the relaxed fractional coordinates put every atom within 0.04 Å of its measured place.", "Measured: density 3.38 g/cm³ (III, triclinic, 298 K, X-ray).", "Measured: volume 16.14 Å³/atom (diffraction)."], "notes_on_the_results": {"notes": ["Another structure of this formula, one from the Materials Project in space group P2_12_12_1, is level with the crystal, and has nearly the same volume.", "No moments survive from a start with parallel spins.", "The band gap is direct, at Γ."]}, "run_times": {"relaxation_and_ground_state": ["The learned potential PET-MAD, first guess at the structure, which DFT may not use (21 atoms): 16 s on 4 vCPUs (AMD EPYC).", "r²SCAN single point, 2 runs (21 atoms): 16 s (30 k-points, spin-polarised) and 20 s (135 k-points) on 16 vCPUs (AMD EPYC).", "r²SCAN relaxation (21 atoms, 30 k-points, 7 steps): 16 s on 16 vCPUs (AMD EPYC).", "r²SCAN single point with band energies (21 atoms, 30 k-points, bands at 136 k-points): 30 s on 16 vCPUs (AMD EPYC).", "r²SCAN single point with band energies (21 atoms, 30 k-points, bands at 7 k-points): 25 s on 4 vCPUs (AMD EPYC).", "Together these used 25 vCPU-minutes."]}}